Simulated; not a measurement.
{"formula": "K4UPu3O12", "space_group": "Immm", "property": "refractive index and optical absorption", "method": {"name": "r²SCAN by independent particles, moved to HSE06's gap, without excitons, local fields, phonons or spin–orbit coupling", "program": "dft", "known_error": "We have no test on magnets, and in our tests on 54 other crystals with direct gaps over 1.2 eV, it missed the refractive index measured below the gap by 3% on average."}, "notes": ["Spin–orbit coupling, which is left out, splits a partly filled f shell, and may change the gap and this spectrum markedly.", "The onsets share the error of HSE06's gap. We have no test on such magnets, and in our tests on four magnetic dioxides of actinides HSE06 missed the measured gap by 0.3 eV on average.", "Coordinates of k are in the reciprocal axes of the conventional cell.", "The remaining notes are on the crystal's structure and ground state.", "A partly filled 5f shell has several states in r²SCAN, and a calculation can end in one that is up to 0.1 eV per atom above the lowest, with another gap and another ranking of the magnetic orders. An order of the 5f electrons can distort a crystal far more here than it really does: in our tests it strained a cubic one by 3.5%.", "r²SCAN puts the filled 5f levels of plutonium too high and the empty ones too low, so the real gap may be much wider than r²SCAN's, as it was by 1.5 to 2 eV in our tests of three dioxides.", "r²SCAN can choose the wrong magnetic order, or give one to a crystal that really has none."], "caution": "The crystal's structure or ground state is in some doubt; see the notes after the results.", "values": {"refractive_index_at_long_wavelengths": 2.24, "electronic_permittivity": 5.03, "refractive_index_at_589_nm": 2.54, "refractive_index_at_589_nm_by_polarisation": {"along a": 2.52, "along b": 2.52, "along c": 2.59}, "birefringence_at_long_wavelengths": 0.007, "birefringence_at_589_nm": 0.079, "abbe_number": null, "onset_of_direct_absorption_at_1_per_μm_eV": 2.22, "onset_above_band_gap_eV": 0.04, "onset_of_direct_absorption_at_10_per_μm_eV": 2.59, "direct_absorption_at_589_nm_per_μm": 0, "efficiency_of_an_ideal_solar_cell_0.5_μm_thick_by_direct_absorption_percent": 17.5}, "structure": {"cell": {"a": 8.581, "b": 8.588, "c": 8.589}, "sites": [["K", "8k", 0.25, 0.25, 0.25], ["U", "2a", 0, 0, 0], ["Pu", "2b", 0, 0.5, 0.5], ["Pu", "2c", 0.5, 0.5, 0], ["Pu", "2d", 0.5, 0, 0.5], ["O", "4e", 0.2421, 0, 0], ["O", "4f", 0.2506, 0.5, 0], ["O", "4g", 0, 0.248, 0], ["O", "4h", 0, 0.237, 0.5], ["O", "4i", 0, 0, 0.2365], ["O", "4j", 0.5, 0, 0.2295]], "relaxed_in": "r²SCAN", "starting_structure": "a calculated one from the Alexandria database"}, "ground_state": {"method": "r²SCAN", "program": "dft", "energy_above_hull_meV_per_atom": 39, "magnetic_order": "ferromagnetic"}, "notes_on_the_results": {"notes": ["Every transition is moved up by 1.64 eV, which makes the least direct gap 2.22 eV, as in HSE06. The band gap in HSE06 is 2.18 eV, and without phonons nothing is absorbed between the two. The calculated cell is nearly 4 copies of a smaller one, whose bands it folds together, so the least direct gap here may be an indirect gap of that smaller cell.", "The transition across r²SCAN's least direct gap, at a point near k = (0, 0.19, 0) in this cell's folded zone, is weak: its Kane energy 2|p|²/m is 0.01 eV, as a mean over polarisations (0.00 along a, 0.04 along b and 0.00 along c). No transition at that point up to 3.0 eV higher has a mean Kane energy of 1 eV.", "Some polarisation reaches 1 per μm at 2.22 eV, and at 2.31 eV all of them do, a spread of 0.09 eV. By axis, it is first reached at 2.31 eV along a, 2.22 eV along b and 2.23 eV along c.", "Up to 9 eV, the mean ε₂, smoothed by 0.1 eV, has peaks of 4.4 at 2.9 eV, 3.5 at 5.4 eV and 5.8 at 7.3 eV.", "The mean index rises by 0.4010 from 656 to 486 nm, for an Abbe number of 3.9, which doesn't count, since the crystal absorbs at or near those wavelengths.", "Sunlight (AM1.5G) offers 10.9 mA/cm² above the band gap of 2.18 eV, of which a film 500 nm thick on a mirror, with no reflection at its front, absorbs 10.1. With only the radiative loss of a perfect absorber with that gap, a film's efficiency would be 17.5%. That is as uncertain as the absorption near the edge.", "The shift exceeds the gap that it corrects, so the strength of the absorption near the edge is uncertain. Where that absorption is strong, the index is uncertain too, even at long wavelengths. In a magnet one shift for all transitions is crude, and those within an ion's own shell, which colour many such crystals, are missing. With uranium and Pu, spin–orbit coupling could lower the edge by anything from almost nothing to about 1.2 eV, and no value from this spectrum is corrected for that. If p, d or f levels of uranium and Pu form a band edge, spin–orbit coupling mixes them, which can brighten a weak or forbidden transition, though not one that parity forbids, and can shrink the spread between polarisations. r²SCAN misplaces the f levels of uranium and Pu, so the transitions from or to them are unreliable.", "The remaining notes are on the crystal's structure and ground state.", "The crystal's relaxation began in space group Im-3m with 20 atoms in the primitive cell, and didn't keep that symmetry.", "The ground state's moments on plutonium are the spins alone, without the orbital moments that spin–orbit coupling brings. The real moments on plutonium, and their order, may be quite different, or they may vanish.", "The gap depends on the magnetic order: on the k-points of the final runs in r²SCAN, an order with opposed spins at +14.4 meV per Pu has a gap about 0.3 eV wider than the given order's."]}, "run_times": {"this_property": ["HSE06 single point with band energies, 2 runs (20 atoms, 3×3×3 k-mesh, bands at 6 k-points, spin-polarised): 3.9 to 5.4 min each on 16 vCPUs.", "PBEsol+U single point, 2 runs (20 atoms, 2×2×2 k-mesh, spin-polarised): 12 to 13 s each on 4 vCPUs (AMD EPYC).", "PBEsol+U search for the lowest filling of the orbitals (20 atoms, 2×2×2 k-mesh, spin-polarised, light settings): 3.4 min on 4 vCPUs (AMD EPYC).", "r²SCAN single point with independent-particle optics, 2 runs (20 atoms, 108 k-points, spin-polarised): 34 s (1 k-point for the optics, 75 empty bands) and 6.6 min (114 empty bands, k·p interpolation between the k-points) on 16 vCPUs (AMD EPYC).", "Together these used 4.6 vCPU-hours."]}}